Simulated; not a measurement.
{"formula": "CoPO4", "space_group": "Pnma", "property": "electronic permittivity and Born charges", "method": {"name": "HSE06 perturbation theory, with the ions held, on the structure from r²SCAN+U (U = 2.3 eV on Co), in its magnetic order", "program": "dft", "known_error": "In our tests of HSE06 on 15 magnetic insulators, beside four in which it gave no value or didn't finish, the electronic permittivity was typically 6% from the measured one, and no crystal's mean error was much over 10%, except in two compounds of Eu, whose values were 20 and 51% too high."}, "notes": ["The indices and the reflectance, at normal incidence, hold well below the gap and above the vibrations, and the polarisability is by Clausius and Mossotti's relation. A single permittivity is a mean over directions, and the single index and the reflectance follow from the mean electronic permittivity. The principal indices are listed lowest first, and the birefringence is their spread.", "Tensors have x along a and y in the plane of a and b, and a Born tensor is that of the atom at its site's listed position, with a row for each direction of the field. An element's sites are numbered in the structure's order.", "The structure's stability wasn't tested in HSE06.", "The remaining notes are on the crystal's structure and ground state.", "In our tests on oxides, the gap in r²SCAN with a U missed measured ones by 0.5 eV on average, and was about as often too wide as too narrow.", "r²SCAN+U can choose the wrong magnetic order, or give one to a crystal that really has none."], "values": {"electronic_permittivity": 4.18, "refractive_index": 2.04, "principal_refractive_indices": [1.855, 2.057, 2.207], "birefringence": 0.352, "reflectance_below_the_gap": 0.118, "electronic_polarisability_Å3_per_formula_unit": 8.23, "electronic_permittivity_tensor": [[4.87, 0, 0], [0, 3.44, 0], [0, 0, 4.23]], "born_charges_e": [{"site": "Co", "mean": 3.98, "tensor": [[4.51, 0, 1.01], [0, 3.46, 0], [0.38, 0, 3.97]]}, {"site": "P", "mean": 4.61, "tensor": [[5.97, 0, 1.2], [0, 3.2, 0], [-0.65, 0, 4.68]]}, {"site": "O1", "mean": -2.38, "tensor": [[-4.72, 0, -0.56], [0, -1.07, 0], [-0.5, 0, -1.34]]}, {"site": "O2", "mean": -2.21, "tensor": [[-2.29, 0, -1.81], [0, -1.0, 0], [-1.24, 0, -3.32]]}, {"site": "O3", "mean": -2.01, "tensor": [[-1.73, 0.31, -0.36], [0.39, -2.29, -0.26], [-0.6, -0.09, -2.0]]}]}, "structure": {"cell": {"a": 9.592, "b": 5.819, "c": 4.8}, "sites": [["Co", "4c", 0.2312, 0.25, 0.0508], ["P", "4c", 0.4079, 0.25, 0.6133], ["O", "4c", 0.066, 0.25, 0.8465], ["O", "4c", 0.3781, 0.25, 0.301], ["O", "8d", 0.161, 0.5434, 0.2651]], "relaxed_in": "r²SCAN+U (U = 2.3 eV on Co)", "starting_structure": "a calculated one from the Materials Project"}, "ground_state": {"method": "r²SCAN+U", "program": "dft", "energy_above_hull_meV_per_atom": 53, "magnetic_order": "antiferromagnetic", "kind_of_order_is_decided_in_this_method": false}, "notes_on_the_results": {"notes": ["The remaining notes are on the crystal's structure and ground state.", "Another structure of this formula, one from the Materials Project in space group Cmcm, lies 38 meV per atom below the crystal."]}, "run_times": {"this_property": ["HSE06 single point (24 atoms, 18 k-points, spin-polarised): 2.3 min on 16 vCPUs (AMD EPYC).", "HSE06 DFPT permittivity and Born charges with their ground state (24 atoms, 18 k-points, spin-polarised): 18 min on 32 vCPUs (AMD EPYC).", "Together these used 10 vCPU-hours."]}}